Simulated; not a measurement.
{"formula": "Al2SbP", "space_group": "P-4m2", "property": "Seebeck coefficient against doping and temperature", "of": {"carriers": "electrons"}, "method": {"name": "Boltzmann equation at a constant relaxation time, on r²SCAN's bands with spin–orbit coupling and without rVV10", "program": "The DFT code and BoltzTraP2 26.3.1", "known_error": "In our tests on 18 doped crystals with gaps under 1 eV in r²SCAN, it missed 76 measured coefficients by 24 μV/K in the median, and nine in ten by under 100."}, "notes": ["BoltzTraP2 interpolated the bands from 307 k-points that symmetry leaves distinct, and misses further points near the edges by about 1 meV.", "Each mass is that of one parabolic band with as many electrons and the same conductivity or Seebeck coefficient. Those are of the electrons alone, and count the undoped crystal's own among them.", "The values without an axis are for grains of all orientations side by side.", "While one sign of carrier conducts, the coefficient depends on how the relaxation time changes with energy, and not on its length. The second set of values has scattering in proportion to the density of states, which in doped crystals missed measurements by more, nearly always falling short, and sometimes had the wrong sign.", "Doping only moves the Fermi level in the static crystal's bands, which is crude at 10²¹ per cm³. Phonon drag and polarons are left out, and whether the crystal can be so doped or so heated isn't calculated.", "The remaining notes are on the crystal's structure and ground state.", "Without spin–orbit coupling, a narrow gap in r²SCAN+rVV10 of a compound of Sb, Te, Hg or Tl can be too wide as well as too narrow.", "With spin–orbit coupling a gap in r²SCAN+rVV10 is usually too narrow, so it needn't be nearer the real one than the gap without."], "caution": "Some of these results are doubtful; see the notes after them.", "values": {"net_doping_per_cm3": [1e+18, 1e+19, 1e+20, 1e+21], "seebeck_coefficient_microvolt_per_K": {"300 K": [-380, -196, -65, null], "600 K": [-480, -287, -122, null], "900 K": [-465, -346, -169, null]}, "seebeck_coefficient_with_scattering_by_density_of_states_microvolt_per_K": {"300 K": [-305, -136, -32, null], "600 K": [-411, -221, -70, null], "900 K": [-423, -275, -105, null]}, "seebeck_coefficient_by_axis_microvolt_per_K": {"a": {"300 K": [-387, -201, -67, null], "600 K": [-486, -292, -125, null], "900 K": [-452, -351, -174, null]}, "c": {"300 K": [-371, -188, -61, null], "600 K": [-472, -279, -116, null], "900 K": [-486, -337, -161, null]}}, "conductivity_over_relaxation_time_1e18_per_ohm_m_s": {"300 K": [0.098, 0.97, 8.5, null], "600 K": [0.091, 0.89, 8.1, null], "900 K": [0.096, 0.83, 7.7, null]}, "conductivity_over_relaxation_time_by_axis_1e18_per_ohm_m_s": {"a": {"300 K": [0.084, 0.85, 7.9, null], "600 K": [0.082, 0.81, 7.6, null], "900 K": [0.09, 0.77, 7.3, null]}, "c": {"300 K": [0.13, 1.2, 9.7, null], "600 K": [0.11, 1.1, 9.1, null], "900 K": [0.11, 0.95, 8.5, null]}}, "undoped_seebeck_coefficient_microvolt_per_K": {"600 K": -145, "900 K": -93}, "undoped_seebeck_coefficient_with_scattering_by_density_of_states_microvolt_per_K": {"600 K": -178, "900 K": -221}, "undoped_seebeck_coefficient_by_axis_microvolt_per_K": {"a": {"600 K": -38, "900 K": -13}, "c": {"600 K": -362, "900 K": -266}}, "undoped_conductivity_over_relaxation_time_1e18_per_ohm_m_s": {"600 K": 0.0016, "900 K": 0.043}, "undoped_conductivity_over_relaxation_time_by_axis_1e18_per_ohm_m_s": {"a": {"600 K": 0.0016, "900 K": 0.044}, "c": {"600 K": 0.0016, "900 K": 0.041}}, "undoped_carriers_of_each_sign_per_cm3": {"600 K": 1e+16, "900 K": 3.1e+17}, "fermi_level_above_the_conduction_band_bottom_eV": {"300 K": [-0.04, 0.03, 0.17, null], "600 K": [-0.15, -0.02, 0.15, null], "900 K": [-0.28, -0.1, 0.12, null]}, "conductivity_mass_in_electron_masses": {"300 K": [0.29, 0.29, 0.33, null], "600 K": [0.31, 0.32, 0.35, null], "900 K": [0.34, 0.34, 0.37, null]}, "seebeck_mass_in_electron_masses": {"300 K": [0.41, 0.43, 0.47, null], "600 K": [0.45, 0.46, 0.49, null], "900 K": [0.49, 0.49, 0.52, null]}, "highest_power_factor_over_relaxation_time_1e10_W_per_m_K2_s": {"300 K": 4.2, "600 K": 12, "900 K": 27}, "doping_at_that_power_factor_per_cm3": {"300 K": 3e+19, "600 K": 9e+19, "900 K": 8e+20}, "seebeck_coefficient_at_that_power_factor_microvolt_per_K": {"300 K": -126, "600 K": -126, "900 K": -76}, "with_a_coefficient_of_at_least_100_microvolt_per_K": {"highest_power_factor_over_relaxation_time_1e10_W_per_m_K2_s": {"900 K": 25}, "doping_at_that_power_factor_per_cm3": {"900 K": 4e+20}, "seebeck_coefficient_at_that_power_factor_microvolt_per_K": {"900 K": -101}}, "gap_of_these_bands_eV": 0.78}, "structure": {"cell": {"a": 4.101, "c": 5.823}, "sites": [["Al", "2g", 0, 0.5, 0.2778], ["Sb", "1a", 0, 0, 0], ["P", "1c", 0.5, 0.5, 0.5]], "relaxed_in": "r²SCAN+rVV10", "starting_structure": "a calculated one from the Alexandria database"}, "ground_state": {"method": "r²SCAN+rVV10", "program": "dft", "energy_above_hull_meV_per_atom": 75, "magnetic_order": "none"}, "notes_on_the_results": {"notes": ["The undoped crystal's own electrons and holes change the coefficient by 10 μV/K or more up to 10¹⁸ per cm³ at 900 K, and the second set's often at heavier doping and lower temperature too. Those values hang on the gap, and on giving electrons and holes the same relaxation time. r²SCAN usually makes a gap too narrow. HSE06 gives these bands a gap of 1.05 eV.", "The bands have a gap of 0.78 eV, against a gap of 0.94 eV without spin–orbit coupling.", "Within 0.3 eV of their bottom, the conduction bands have minima at M (one valley) and at Γ (one valley, 0.03 eV higher). Valleys with a barrier of under 15 meV between them count as one.", "The undoped values hang on the gap, and the coefficient above all on the assumption that electrons and holes have the same relaxation time. At 600 K they hold only for a perfect crystal, since a real one's defects can outnumber so few carriers. At 300 K the gap is too wide for the sums to give them.", "A null Seebeck coefficient at one doping is where the Fermi level would lie over 0.5 eV beyond the gap, which wasn't calculated.", "The highest power factor is sought among the dopings of 10¹⁷ to 10²¹ per cm³ that give the coefficient the carriers' own sign, and leave the Fermi level within 0.5 eV of the gap. At 900 K it is still rising at one of those limits. At 900 K its coefficient is under 100 μV/K in size, so the carriers' own conduction of heat would leave a poor thermoelectric."]}, "run_times": {"this_property": ["r²SCAN single point, 2 runs (4 atoms): 5 s (96 k-points) and 7 s (392 k-points) on 4 vCPUs (AMD EPYC).", "r²SCAN single point with band energies, 2 runs (4 atoms, 216 k-points): 7 s (bands at 12 k-points) and 11 s (bands at 138 k-points) on 4 vCPUs (AMD EPYC).", "r²SCAN+SOC single point with band energies, 2 runs (4 atoms, 245 k-points): 8 s (bands at 9 k-points) and 13 s (bands at 50 k-points) on 4 vCPUs (AMD EPYC).", "r²SCAN+SOC single point with band energies, 2 runs (4 atoms, 245 k-points): 7 s (bands at 145 k-points) and 8 s (bands at 135 k-points) on 16 vCPUs (AMD EPYC).", "BoltzTraP2, band interpolation and Boltzmann transport (4 atoms, 14 bands, 307 irreducible k-points): 21 s on 4 vCPUs (Intel Xeon).", "BoltzTraP2, band interpolation and search for valleys (4 atoms, 14 bands, 307 irreducible k-points): 16 s on 4 vCPUs (Intel Xeon).", "Together these used 9.9 vCPU-minutes."]}}